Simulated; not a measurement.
{"formula": "Ta2MoSeS5", "space_group": "Cm", "property": "band gap", "method": {"name": "HSE06, without phonons or spin–orbit coupling", "program": "dft", "known_error": "In our tests HSE06 left no gap in two magnets that are measured to have one of about 1 eV or more."}, "notes": ["The calculation keeps the crystal's symmetry, so it could miss a gap that needs orbitals or charges to order, or atoms to pair.", "Spin–orbit coupling, which is left out, can open a gap in a partly filled 4d or 5d shell.", "An atomic sphere holds only a third to three quarters of a 4d or 5d ion's spin."], "caution": "The crystal's structure or ground state is in some doubt; see the notes after the results.", "structure": {"cell": {"a": 5.727, "b": 9.894, "c": 6.461, "beta": 107.04}, "sites": [["Ta", "4b", 0, 0.1681, 0], ["Mo", "2a", 0.4945, 0, 0.0013], ["Se", "2a", 0.9175, 0, 0.2773], ["S", "2a", 0.7462, 0, 0.7574], ["S", "4b", 0.2513, 0.1649, 0.7503], ["S", "4b", 0.4159, 0.1648, 0.2508]], "relaxed_in": "r²SCAN+rVV10", "starting_structure": "a calculated one, made by putting other elements into a structure from the Materials Project or the Crystallography Open Database and relaxing it with the learned potential PET-OMat"}, "values": {"band_gap_eV": 0.0, "sizes_of_the_largest_moments_within_atomic_spheres_μB": {"Mo": 0.59}}, "ground_state": {"method": "r²SCAN+rVV10", "program": "dft", "energy_above_hull_meV_per_atom": 18, "band_gap_eV": 0.0, "band_gap_with_spin_orbit_eV": 0.0, "magnetic_order": "antiferromagnetic"}, "notes_on_the_results": {"notes": ["The remaining notes are on the crystal's structure and ground state.", "The crystal's relaxation moved far from the starting structure.", "Only some starts reach its moments, and DFT often gives such a metal moments that the real one lacks, so this one's may not be real.", "Spin–orbit coupling takes the ground state's density of states at the Fermi level from 0.44 to 0.58 per eV per atom.", "Spin–orbit coupling takes the ground state's largest spin moment from 0.37 to 0.13 μB."]}, "run_times": {"this_property": ["HSE06 single point with band energies (18 atoms, 54 k-points, bands at 9 k-points, spin-polarised): 49 min on 16 vCPUs (AMD EPYC).", "HSE06 single point with band energies (18 atoms, 54 k-points, bands at 9 k-points, spin-polarised): 12 min on 32 vCPUs (AMD EPYC).", "PBEsol+U single point, 6 runs (18 atoms, 9 k-points, spin-polarised): 15 to 22 s each on 4 vCPUs (AMD EPYC), summing to 1.9 min.", "PBEsol+U search for the lowest filling of the orbitals (18 atoms, 9 k-points, spin-polarised, light settings): 66 s on 4 vCPUs (AMD EPYC).", "Together these used 20 vCPU-hours."]}}